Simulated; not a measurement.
{"formula": "RbDy2Cl7", "space_group": "Pnma", "property": "lattice thermal conductivity", "of": {"temperature_K": 300}, "method": {"name": "the phonons' Boltzmann equation with three-phonon, four-phonon and isotope scattering, and wave-like tunnelling between branches, on forces from r²SCAN+rVV10", "program": "Our DFT code, phono3py 4.13 and FourPhonon 1.3, with our own scripts for the force constants", "known_error": "In our test of r²SCAN near 300 K on 7 crystals with such strongly damped phonons, it was typically a factor of 1.4 from the measured value, and mostly too low."}, "notes": ["The conductivity is a mean over directions, for the perfect lattice as it is at 0 K, whether or not that survives to this temperature.", "The force constants were fitted to the forces in 36 randomly displaced supercells, with Born charges found by perturbation theory in our DFT code with r²SCAN.", "The strongest bonds set the cubic forces' share, which says little of a loosely held atom.", "The carriers' medians are weighted by the heat that each mode carries, and that of the free path needn't be the product of the other two. These medians follow whichever modes still carry the heat, so more scattering can raise them.", "The carriers' speed along a direction is only its part that way, and the figures that name no direction are of the mean.", "Branches are counted from the lowest at each wavevector.", "The phonons' mesh has 175 wavevectors, and a listed mode's share of the heat is that of all its equivalent wavevectors together. The modes nearest Γ also stand for the longer waves that the mesh misses, so their shares, and those of the lowest frequencies, depend on the mesh. The four-phonon rates are sampled at random, so the lifetime and share of a mode that is scattered mostly that way can be far off.", "Tunnelling between branches is in the conductivity, and is left out of the shares of the heat and of the medians.", "The 4f levels of Dy, which scatter phonons and hold heat in a real crystal, are left out.", "An element's sites are numbered in the order in which the structure lists them.", "Wavevectors q are in the reciprocal axes of the conventional cell.", "Our tests of these vibrations against measurement had no crystal with a partly filled 4f shell in the core.", "The remaining notes are on the crystal's structure and ground state.", "Dy is calculated as trivalent, with its 4f electrons held in the core, so their moment and levels are left out. Its PAW file is pslibrary's, regenerated with an added f projector that was set by agreement with VASP.", "The gap in r²SCAN+rVV10 is usually too narrow, but the 4f levels that are left out, above all Pr's and Tb's, can really lie inside a wide gap, and make the real one narrower still."], "caution": "Some of these results are doubtful; see the notes after them.", "structure": {"cell": {"a": 12.595, "b": 6.89, "c": 12.582}, "sites": [["Rb", "4c", 0.0488, 0.25, 0.1914], ["Dy", "4c", 0.2339, 0.25, 0.5366], ["Dy", "4c", 0.2496, 0.25, 0.8391], ["Cl", "4c", 0.3992, 0.25, 0.684], ["Cl", "8d", 0.1137, 0.0096, 0.4177], ["Cl", "8d", 0.1285, 0.0095, 0.9575], ["Cl", "8d", 0.1722, 0.0038, 0.6901]], "relaxed_in": "r²SCAN+rVV10", "starting_structure": "a measured one from the Crystallography Open Database"}, "values": {"conductivity_W_per_m_K": 0.68, "conductivity_by_axis_W_per_m_K": {"a": 0.29, "b": 1.0, "c": 0.73}, "isotopically_pure_conductivity_W_per_m_K": 0.69, "conductivity_in_100_nm_grains_W_per_m_K": 0.61, "conductivity_by_axis_within_one_100_nm_grain_W_per_m_K": {"a": 0.26, "b": 0.93, "c": 0.65}, "frequency_below_which_heat_is_carried_in_100_nm_grains_cm-1": {"50%": 33, "90%": 160}, "percent_of_heat_by_the_lowest_three_branches_in_100_nm_grains": 39, "lattice_thermal_diffusivity_mm2_per_s": 0.47, "isochoric_heat_capacity_MJ_per_m3_K": 1.44, "heat_carriers": {"median_free_path_nm": 7.0, "median_speed_km_per_s": 1.7, "median_lifetime_ps": 4.1, "percent_of_heat_capacity_that_carries_half_the_heat": 1.0}, "heat_carriers_along_the_best_direction": {"median_speed_km_per_s": 1.4, "median_lifetime_ps": 2.9, "percent_of_heat_capacity_that_carries_half_the_heat": 1.0}, "heat_carriers_along_the_worst_direction": {"median_speed_km_per_s": 1.2, "median_lifetime_ps": 7.6, "percent_of_heat_capacity_that_carries_half_the_heat": 0.16}, "frequency_below_which_heat_is_carried_cm-1": {"50%": 29, "90%": 129}, "percent_of_heat_by_frequency_cm-1": {"0 to 25": 32, "25 to 50": 39, "50 to 75": 10, "75 to 100": 5, "100 to 125": 3, "125 to 150": 2, "150 to 175": 1, "175 to 200": 2, "200 to 225": 2, "over 225": 4}, "percent_of_heat_by_branch": {"1": 12, "2": 15, "3": 16, "4": 3, "5": 10, "6": 5, "7 to 120": 40}, "modes_that_carry_the_most_heat": [{"branch": 3, "at": "q = (0, 1/7, 0)", "equivalent_wavevectors": 2, "frequency_cm-1": 27, "speed_km_per_s": 3.7, "lifetime_ps": 16, "percent_of_heat": 4.8}, {"branch": 5, "at": "q = (0, 0, 1/5)", "equivalent_wavevectors": 2, "frequency_cm-1": 22, "speed_km_per_s": 4.1, "lifetime_ps": 18, "percent_of_heat": 4.7}, {"branch": 3, "at": "q = (1/5, 1/7, 0)", "equivalent_wavevectors": 4, "frequency_cm-1": 27, "speed_km_per_s": 3.6, "lifetime_ps": 10, "percent_of_heat": 4.5}, {"branch": 6, "at": "q = (1/5, 0, 1/5)", "equivalent_wavevectors": 4, "frequency_cm-1": 24, "speed_km_per_s": 3.6, "lifetime_ps": 7.7, "percent_of_heat": 2.9}, {"branch": 5, "at": "q = (0, 1/7, 1/5)", "equivalent_wavevectors": 4, "frequency_cm-1": 33, "speed_km_per_s": 3.1, "lifetime_ps": 7.8, "percent_of_heat": 2.5}, {"branch": 2, "at": "q = (0, 1/7, 1/5)", "equivalent_wavevectors": 4, "frequency_cm-1": 19, "speed_km_per_s": 2.1, "lifetime_ps": 16, "percent_of_heat": 2.3}, {"branch": 2, "at": "q = (0, 1/7, 0)", "equivalent_wavevectors": 2, "frequency_cm-1": 13, "speed_km_per_s": 1.9, "lifetime_ps": 29, "percent_of_heat": 2.2}, {"branch": 2, "at": "q = (1/5, 1/7, 1/5)", "equivalent_wavevectors": 8, "frequency_cm-1": 20, "speed_km_per_s": 1.9, "lifetime_ps": 8.2, "percent_of_heat": 1.7}], "heat_capacity_weighted_anharmonic_linewidth_percent_of_frequency": 6.3, "cubic_forces_at_classical_thermal_displacements_percent_of_harmonic": 20, "four_phonon_percent_of_heat_carrying_phonons_scattering": 23, "tunnelling_percent_of_conductivity": 34}, "ground_state": {"method": "r²SCAN+rVV10", "program": "our DFT code", "energy_above_hull_meV_per_atom": 0, "magnetic_order_without_4f_moments": "none"}, "notes_on_the_results": {"notes": ["The conductivity would be 26% higher without four-phonon scattering, and unchanged in the relaxation-time approximation.", "Our own correction for the longest sound waves, which phono3py's mesh samples poorly, gives 10% of the conductivity.", "The grains' walls are taken to scatter every phonon. The conductivity in grains includes 0.23 W/(m K) of tunnelling, which was calculated again with the walls' scattering added to the modes' widths. The values by axis within one grain include tunnelling.", "Tunnelling isn't calculated again for the mean values without four-phonon scattering and with one isotope of each element, but is held at 0.23 W/(m K).", "By the fitted force constants, the lowest optical mode at Γ is 16 cm⁻¹, moving the atoms mostly along b, with 51% of its kinetic energy on Dy (28% on Dy1 and 23% on Dy2) and 47% on Cl (25% on Cl4 and 13% on Cl2); and the lowest mode of the waves that double the cell, at q = (1/2, 0, 0), is 8 cm⁻¹, moving the atoms mostly along b, with 46% of its kinetic energy on Dy (24% on Dy1 and 22% on Dy2), 42% on Cl (16% on Cl4 and 12% on Cl2) and 12% on Rb. Under 40 cm⁻¹ the fit can be off by tens of cm⁻¹, and can hide a weak instability. A mode can be low because its atoms are heavy, so these shares needn't show which atom is held most loosely.", "At 300 K its phonons are strongly damped. Heat then also shifts their frequencies, which is left out, and can change the value by a third or more.", "In its harmonic spectrum, by frozen waves, a mode at Γ or on the zone's boundary is too soft, beside the calculation's noise, to be sure of its frequency or that it's real."]}, "run_times": {"this_property": ["Drawing of randomly displaced supercells: 2 s on 4 vCPUs (AMD EPYC).", "Our DFT code, r²SCAN+rVV10 single point, 40 runs: from 15 s (120 atoms, 1 k-point) to 61 s (200 atoms, 2 k-points) on 16 vCPUs (AMD EPYC), summing to 22 min.", "Our DFT code, r²SCAN DFPT permittivity and Born charges with their ground state (40 atoms, 8 k-points, 48-point k-mesh for the field's response in a reduced basis): 13 min on 16 vCPUs (AMD EPYC).", "phono3py and FourPhonon, phonon Boltzmann transport with three-phonon scattering and randomly sampled four-phonon processes, after a fit of force constants to given forces (40 atoms, 175 three-phonon q-points): 7.8 min on 16 vCPUs (AMD EPYC).", "Together these used 11 vCPU-hours."]}}